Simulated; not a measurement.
{"formula": "Rb3AlSb2", "space_group": "Ibam", "property": "band gap", "method": {"name": "HSE06, without phonons or spin–orbit coupling, but for the values that name the coupling", "program": "dft", "known_error": "In our tests on 150 semiconductors to which it gave 1 to 4 eV, HSE06 missed the measured gap by 0.3 eV on average, and was up to about 1 eV too narrow in ionic ones."}, "notes": ["The change that spin–orbit coupling makes to the gap is from HSE06 made self-consistent with it."], "values": {"band_gap_eV": 1.22, "gap_type": "direct", "valence_top_at": "Γ", "conduction_bottom_at": "Γ", "least_direct_gap_eV": 1.22, "band_gap_with_spin_orbit_eV": 1.22, "least_direct_gap_with_spin_orbit_eV": 1.22}, "structure": {"cell": {"a": 8.681, "b": 15.373, "c": 7.246}, "sites": [["Rb", "4a", 0, 0, 0.25], ["Rb", "8j", 0.2058, 0.3248, 0], ["Al", "4b", 0.5, 0, 0.25], ["Sb", "8j", 0.1771, 0.5909, 0]], "relaxed_in": "r²SCAN+rVV10", "starting_structure": "a calculated one, made by putting other elements into a structure from the Materials Project or the Crystallography Open Database and relaxing it with the learned potential PET-OMat"}, "ground_state": {"method": "r²SCAN+rVV10", "program": "dft", "energy_above_hull_meV_per_atom": 3, "band_gap_eV": 0.92, "band_gap_with_spin_orbit_eV": 0.92, "magnetic_order": "none"}, "run_times": {"this_property": ["HSE06 single point with band energies (12 atoms, 32 k-points, bands at 4 k-points): 19 s on 32 vCPUs (Intel Xeon).", "HSE06 single point with band energies (12 atoms, 12 k-points, bands at 1 k-point): 10 s on 16 vCPUs (AMD EPYC).", "HSE06+SOC single point with band energies (12 atoms, 12 k-points, bands at 1 k-point): 71 s on 32 vCPUs (Intel Xeon).", "Together these used 51 vCPU-minutes."]}}